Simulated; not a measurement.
{"formula": "Ac2AuIrO8", "space_group": "P-1", "property": "band gap", "method": {"name": "HSE06, without phonons or spin–orbit coupling", "program": "The DFT code (and the DFT code for the ground state's spin–orbit coupling)", "known_error": "In our one test on a magnet of a 4d or 5d metal HSE06's gap was about 2 eV wider than the measured one, and in 44 magnetic insulators of 3d metals it missed by 0.7 eV on average."}, "notes": ["Whether the gap is direct is judged in the zone of the magnetic cell, which is twice as large as the crystal's primitive cell and folds its bands.", "Spin–orbit coupling, which is left out, may change this gap.", "An atomic sphere holds only a third to three quarters of a 4d or 5d ion's spin.", "The remaining notes are on the crystal's structure and ground state.", "The magnetic orders were compared without spin–orbit coupling, which is strong on Ir, and can change which is lowest.", "r²SCAN can choose the wrong magnetic order, or give one to a crystal that really has none."], "caution": "Some of these results are doubtful; see the notes after them.", "structure": {"cell": {"a": 4.452, "b": 5.401, "c": 7.219, "alpha": 84.43, "beta": 87.54, "gamma": 84.28}, "sites": [["Au", "1a", 0, 0, 0], ["Ac", "2i", 0.306, 0.4852, 0.7537], ["Ir", "1b", 0, 0, 0.5], ["O", "2i", 0.2037, 0.0081, 0.7449], ["O", "2i", 0.2, 0.2636, 0.3855], ["O", "2i", 0.2192, 0.6621, 0.0622], ["O", "2i", 0.3065, 0.7654, 0.4377]], "relaxed_in": "r²SCAN", "starting_structure": "a calculated one from the Alexandria database"}, "values": {"band_gap_eV": 1.04, "gap_type": "indirect", "least_direct_gap_eV": 1.13, "band_gap_with_spin_orbit_eV": null, "sizes_of_the_largest_moments_within_atomic_spheres_μB": {"Ir": 0.59, "O": 0.22}}, "ground_state": {"method": "r²SCAN", "program": "The DFT code, and the DFT code for spin–orbit coupling, in r²SCAN's locally collinear form", "energy_above_hull_meV_per_atom": 60, "band_gap_eV": 0.11, "band_gap_with_spin_orbit_eV": 0.12, "magnetic_order": "antiferromagnetic"}, "notes_on_the_results": {"notes": ["HSE06 can hold up moments and open a false gap in a compound of a 4d or 5d metal that is really a metal, as many ruthenates and molybdates are.", "HSE06 with spin–orbit coupling isn't set up here for magnets. The change that the coupling makes in r²SCAN would leave a gap of 1.04 eV, but what it does to this partly filled shell there needn't hold in HSE06.", "The remaining notes are on the crystal's structure and ground state.", "The two runs' gaps are 0.12 eV with the coupling and 0.12 eV without it. The gap with the coupling is given as it stands, so its difference from the ground state's own gap includes the change of PAW data. The spins' common axis was held where it started, and another may be lower in energy.", "With spin–orbit coupling, Ir's spin density can point many ways within each atom, and r²SCAN has no unique form for that. The run with it takes the locally collinear form, which follows the spin's direction at each point. The gap and Ir's spin can depend strongly on that choice, and on the code. The projected form, which is the DFT code's default and takes only the spin along one axis, tends to give narrower gaps, and the multicollinear form wider ones. None is known to be the most accurate."]}, "run_times": {"this_property": ["HSE06 single point with band energies, 2 runs (24 atoms, 12 k-points, spin-polarised): 24 s (bands at 5 k-points) and 63 s (bands at 7 k-points) on 32 vCPUs."]}}